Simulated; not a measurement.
{"formula": "TiPdGe", "space_group": "Pnma", "property": "plasma frequency and Fermi velocity", "method": {"name": "r²SCAN", "program": "The DFT code and BoltzTraP2 26.3.1", "known_error": "In our tests on 28 metals, its plasma frequencies missed the measured ones by 13% in the median and were mostly too high, most of all in the magnets Fe and FeSn, at 1.7 and 2.6 times the measured."}, "notes": ["BoltzTraP2 interpolated the bands from 1304 irreducible k-points. The sums over the Fermi surface are at 300 K, without spin–orbit coupling. The plasma frequency is Drude's, unscreened. All electrons are taken to have one mean free path λ, which isn't calculated. Correlations that make electrons heavier are left out."], "caution": "Some of these results are doubtful; see the notes after them.", "values": {"plasma_frequency_eV": 0.82, "rms_fermi_velocity_1e5_m_per_s": 2.1, "resistivity_times_mean_free_path_1e-16_ohm_m2": 160, "lowest_plasma_frequency_eV": 0.72, "highest_plasma_frequency_eV": 0.92, "resistivity_times_mean_free_path_along_best_axis_1e-16_ohm_m2": 129, "resistivity_times_mean_free_path_along_worst_axis_1e-16_ohm_m2": 198}, "structure": {"cell": {"a": 6.395, "b": 3.844, "c": 7.551}, "sites": [["Ti", "4c", 0.0346, 0.25, 0.1832], ["Pd", "4c", 0.1431, 0.25, 0.5616], ["Ge", "4c", 0.2429, 0.25, 0.876]], "relaxed_in": "r²SCAN", "starting_structure": "a calculated one from the Materials Project"}, "ground_state": {"method": "r²SCAN", "program": "dft", "energy_above_hull_meV_per_atom": 0, "magnetic_order": "none"}, "notes_on_the_results": {"notes": ["The plasma frequency is 0.92 eV along b, 0.81 along c and 0.72 along a, with a root mean square of 0.82.", "The resistivity times λ is 129 × 10⁻¹⁶ Ω m² along b, 170 along c and 198 along a, with a harmonic mean of 160.", "In this method it has few carriers, whose number rests on a slight overlap of the bands, so these figures are only rough.", "The remaining notes are on the crystal's structure and ground state.", "The ground state's bands, in r²SCAN, touch or overlap only slightly, and that functional can close a real gap."]}, "run_times": {"this_property": ["r²SCAN single point with band energies, 8 runs (12 atoms, 240 k-points): from 9 s (bands at 84 k-points) to 22 s (bands at 652 k-points) on 16 vCPUs (AMD EPYC), summing to 2.2 min.", "BoltzTraP2, band interpolation and Boltzmann transport, 4 runs (12 atoms, 6 bands): from 3 s (84 irreducible k-points) to 9 s (1,304 irreducible k-points) on 4 vCPUs (Intel Xeon), summing to 19 s.", "Together these used 36 vCPU-minutes."]}}